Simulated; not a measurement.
{"formula": "HfZrAu", "space_group": "I4mm", "property": "surface energy and work function", "of": {"face": "(0 0 1)", "terminations": ["Zr, with Hf at 2.08 Å beneath it as cut", "Au, with Hf at 1.77 Å beneath it as cut"]}, "method": {"name": "r²SCAN on a slab", "program": "dft", "known_error": "In our r²SCAN tests, work functions were 0.2 eV too low on average and up to 0.7 (37 faces of 16 crystals), and five elements' mean surface energies within 21% of measurement; compounds' are untested."}, "notes": ["The surface stress is rough: in our test on one face of a metal, it went from 0.8 to 1.9 N/m with the mesh and the thickness.", "The cut breaks 37.5 Zr–Au (3.05 Å) and 9.4 Hf–Zr (3.76 Å) bonds per nm², for the two new faces together.", "The slab's two sides differ, so its energy and stress are their means, and any pair of numbers is in the order of the terminations.", "The slab is bare and stoichiometric. A learned potential (PET-OMat) chose its cut and starting positions, from which r²SCAN relaxed it, with its middle held. A reconstruction may have been missed, and no other thickness was tried.", "The values leave out spin–orbit coupling."], "structure": {"cell": {"a": 3.265, "c": 11.677}, "sites": [["Hf", "2a", 0, 0, 0], ["Zr", "2a", 0, 0, 0.3218], ["Au", "2a", 0, 0, 0.6512]], "relaxed_in": "r²SCAN", "starting_structure": "a calculated one from the Open Quantum Materials Database", "slab": {"atoms": 9, "thickness_A": 17.5, "surface_cell": {"a": 3.26, "b": 3.26, "gamma": 90.0}}}, "values": {"mean_surface_energy_J_per_m2": 1.61, "work_function_eV": [3.81, 4.6], "mean_tensile_surface_stress_averaged_over_directions_N_per_m": 1.3, "outer_atoms_move_out_from_slab_middle_A": [{"Zr": -0.1}, {"Au": -0.1}]}, "ground_state": {"method": "r²SCAN", "program": "dft", "energy_above_hull_meV_per_atom": 0, "magnetic_order": "none"}, "notes_on_the_results": {"notes": ["Another cut of this face gives 1.56 J/m², as the mean of its two sides."]}, "run_times": {"this_property": ["The learned potential PET-OMat, first guess at the structure, which DFT may not use (3 atoms): 7 s on 4 vCPUs (AMD EPYC).", "The learned potential PET-OMat, screening and relaxations of candidate slabs, 3 runs (at most 112 atoms): from 26 s (1 face) to 91 s (13 faces) on 16 vCPUs (AMD EPYC), summing to 2.5 min.", "r²SCAN relaxation in a fixed cell, 5 runs (cell with vacuum): from 60 s (9 atoms, 144 k-points, 3 steps) to 8.6 min (18 atoms, 60 k-points, 7 steps) on 16 vCPUs, summing to 25 min.", "r²SCAN single point, 4 runs: from 82 s (9 atoms, 289 k-points, cell with vacuum) to 3.0 min (3 atoms, 3,213 k-points) on 4 vCPUs (Intel Xeon), summing to 8.8 min.", "r²SCAN single point, 5 runs: from 47 s (6 atoms, 12×12×12 k-mesh) to 2.8 min (18 atoms, 119 k-points, cell with vacuum) on 16 vCPUs (AMD EPYC), summing to 10 min.", "Together these used 11 vCPU-hours.", "These runs were for 5 cuts of its faces together."]}}